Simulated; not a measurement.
{"series": "Ions by the loss of NH2 from CoClₙ(NH2), in the gas", "what_changes": "the number of Cl ligands, n", "about": "These values are gathered from the members' own records, and the series may have further members that aren't given here. A pair of members is compared in the methods that have both. The methods disagree on it if two put it in opposite orders, each by more than any stated margin, and it's otherwise too close to tell if one is within that margin. Signs are counted likewise. A percentage is null where the mean size is within the margin. Agreement between methods doesn't show that they're right.", "quantities": [{"quantity": "the threshold at 0 K of dissociative attachment, with the electron on what is lost, in eV", "methods_and_checks": ["A threshold is the least energy that an electron has to bring for the parts at rest, with no barrier or resonance calculated, and a negative one means that the step gives out energy. Single points in PySCF, in a triple-zeta basis with diffuse functions (quadruple zeta for CCSD(T)), on ωB97X-D3(BJ) structures, with a shared spin–orbit shift and, unless the value is vertical, zero-point energy. A member may never have been made. Each ion has the lowest form that any start reached. Other isomers weren't searched for, and may lie lower. Thresholds of attachment aren't checked against measurements."], "members": [{"member": "e⁻ + Co(NH2) → Co + NH2⁻", "note": "In ωB97M-V, Co(NH2) is a mixture of spins (⟨S²⟩ is 2.20, against 2.00 for a pure triplet), and no energy is corrected for that.", "ωB97M-V": 2.32, "PBE0-D3(BJ)": 2.17, "r²SCAN-D4": 2.24, "B2GP-PLYP-D3(BJ)": 1.66, "CCSD(T)": 2.24}, {"member": "e⁻ + CoCl(NH2) → CoCl + NH2⁻", "note": "In r²SCAN-D4 and B2GP-PLYP-D3(BJ), CoCl(NH2) slid away from the electronic state that it started in. In the reference determinant of CCSD(T), CoCl is a mixture of spins (⟨S²⟩ is 2.62, against 2.00 for a pure triplet), which makes CCSD(T) and B2GP-PLYP-D3(BJ) less sure. Its own record has more doubts.", "ωB97M-V": 2.61, "PBE0-D3(BJ)": 2.84, "r²SCAN-D4": 2.87, "B2GP-PLYP-D3(BJ)": 3.1, "CCSD(T)": 2.89}, {"member": "e⁻ + CoCl2(NH2) → CoCl2 + NH2⁻", "note": "In B2GP-PLYP-D3(BJ), CoCl2(NH2) slid away from the electronic state that it started in.", "ωB97M-V": 0.57, "PBE0-D3(BJ)": 0.95, "r²SCAN-D4": 1.4, "B2GP-PLYP-D3(BJ)": 0.36, "CCSD(T)": 0.71}], "agreement": {"margin": 0.05, "all methods": {"on_each_member's_sign": {"agree": 3, "disagree": 0}, "on_each_pair's_order": {"agree": 3, "disagree": 0}}, "PBE0-D3(BJ) against ωB97M-V": {"on_each_member's_sign": {"agree": 3, "disagree": 0}, "on_each_pair's_order": {"agree": 3, "disagree": 0}, "mean_difference": 0.153, "mean_absolute_difference_as_percent_of_the_mean_size": 13.8, "mean_absolute_difference_in_changes_between_members_as_percent_of_their_mean_size": 26.0}, "r²SCAN-D4 against ωB97M-V": {"on_each_member's_sign": {"agree": 3, "disagree": 0}, "on_each_pair's_order": {"agree": 3, "disagree": 0}, "mean_difference": 0.337, "mean_absolute_difference_as_percent_of_the_mean_size": 21.3, "mean_absolute_difference_in_changes_between_members_as_percent_of_their_mean_size": 44.6}, "B2GP-PLYP-D3(BJ) against ωB97M-V": {"on_each_member's_sign": {"agree": 3, "disagree": 0}, "on_each_pair's_order": {"agree": 3, "disagree": 0}, "mean_difference": -0.127, "mean_absolute_difference_as_percent_of_the_mean_size": 24.7, "mean_absolute_difference_in_changes_between_members_as_percent_of_their_mean_size": 56.4}, "CCSD(T) against ωB97M-V": {"on_each_member's_sign": {"agree": 3, "disagree": 0}, "on_each_pair's_order": {"agree": 3, "disagree": 0}, "mean_difference": 0.113, "mean_absolute_difference_as_percent_of_the_mean_size": 9.1, "mean_absolute_difference_in_changes_between_members_as_percent_of_their_mean_size": 17.6}}}, {"quantity": "the threshold at 0 K of dissociative ionisation, in eV", "methods_and_checks": ["A threshold is the least energy that an electron has to bring for the parts at rest, with no barrier or resonance calculated, and a negative one means that the step gives out energy. Single points in PySCF, in a triple-zeta basis with diffuse functions (quadruple zeta for CCSD(T)), on ωB97X-D3(BJ) structures, with a shared spin–orbit shift and, unless the value is vertical, zero-point energy. A member may never have been made. Each ion has the lowest form that any start reached. Other isomers weren't searched for, and may lie lower. The check that follows covers only the members that are marked as within it. On 16 measured thresholds of dissociative ionisation (of halomethanes, three hydrides and three carbonyls), ωB97M-V is off by a mean of 0.25 eV (2.1%), which passes the limit of 3% that was set beforehand, as do its trends."], "members": [{"member": "e⁻ + Co(NH2) → Co⁺ + NH2 + 2 e⁻", "note": "In ωB97M-V, Co(NH2) is a mixture of spins (⟨S²⟩ is 2.20, against 2.00 for a pure triplet), and no energy is corrected for that.", "ωB97M-V": 10.24, "PBE0-D3(BJ)": 10.33, "r²SCAN-D4": 10.76, "B2GP-PLYP-D3(BJ)": 9.72, "CCSD(T)": 10.36}, {"member": "e⁻ + CoCl(NH2) → CoCl⁺ + NH2 + 2 e⁻", "note": "In r²SCAN-D4 and B2GP-PLYP-D3(BJ), CoCl(NH2) slid away from the electronic state that it started in.", "ωB97M-V": 12.02, "PBE0-D3(BJ)": 11.97, "r²SCAN-D4": 12.1, "B2GP-PLYP-D3(BJ)": 12.01, "CCSD(T)": 12.16}, {"member": "e⁻ + CoCl2(NH2) → CoCl2⁺ + NH2 + 2 e⁻", "note": "In B2GP-PLYP-D3(BJ), CoCl2(NH2) slid away from the electronic state that it started in.", "ωB97M-V": 12.07, "PBE0-D3(BJ)": 11.88, "r²SCAN-D4": 11.89, "B2GP-PLYP-D3(BJ)": 11.63, "CCSD(T)": 12.04}], "agreement": {"margin": 0.05, "all methods": {"on_each_member's_sign": {"agree": 3, "disagree": 0}, "on_each_pair's_order": {"agree": 2, "disagree": 0, "too_close_to_tell": 1}}, "PBE0-D3(BJ) against ωB97M-V": {"on_each_member's_sign": {"agree": 3, "disagree": 0}, "on_each_pair's_order": {"agree": 2, "disagree": 0, "too_close_to_tell": 1}, "mean_difference": -0.05, "mean_absolute_difference_as_percent_of_the_mean_size": 1.0, "mean_absolute_difference_in_changes_between_members_as_percent_of_their_mean_size": 15.3}, "r²SCAN-D4 against ωB97M-V": {"on_each_member's_sign": {"agree": 3, "disagree": 0}, "on_each_pair's_order": {"agree": 2, "disagree": 0, "too_close_to_tell": 1}, "mean_difference": 0.14, "mean_absolute_difference_as_percent_of_the_mean_size": 2.3, "mean_absolute_difference_in_changes_between_members_as_percent_of_their_mean_size": 38.3}, "B2GP-PLYP-D3(BJ) against ωB97M-V": {"on_each_member's_sign": {"agree": 3, "disagree": 0}, "on_each_pair's_order": {"agree": 2, "disagree": 0, "too_close_to_tell": 1}, "mean_difference": -0.323, "mean_absolute_difference_as_percent_of_the_mean_size": 2.8, "mean_absolute_difference_in_changes_between_members_as_percent_of_their_mean_size": 27.9}, "CCSD(T) against ωB97M-V": {"on_each_member's_sign": {"agree": 3, "disagree": 0}, "on_each_pair's_order": {"agree": 2, "disagree": 0, "too_close_to_tell": 1}, "mean_difference": 0.0767, "mean_absolute_difference_as_percent_of_the_mean_size": 0.8, "mean_absolute_difference_in_changes_between_members_as_percent_of_their_mean_size": 9.3}}}, {"quantity": "the threshold at 0 K of dissociative attachment, with the electron on what remains, in eV", "methods_and_checks": ["A threshold is the least energy that an electron has to bring for the parts at rest, with no barrier or resonance calculated, and a negative one means that the step gives out energy. Single points in PySCF, in a triple-zeta basis with diffuse functions (quadruple zeta for CCSD(T)), on ωB97X-D3(BJ) structures, with a shared spin–orbit shift and, unless the value is vertical, zero-point energy. A member may never have been made. Each ion has the lowest form that any start reached. Other isomers weren't searched for, and may lie lower. Thresholds of attachment aren't checked against measurements."], "members": [{"member": "e⁻ + Co(NH2) → Co⁻ + NH2", "note": "In ωB97M-V, Co(NH2) is a mixture of spins (⟨S²⟩ is 2.20, against 2.00 for a pure triplet), and no energy is corrected for that.", "ωB97M-V": 1.99, "PBE0-D3(BJ)": 1.84, "r²SCAN-D4": 1.87, "B2GP-PLYP-D3(BJ)": 1.44, "CCSD(T)": 1.89}, {"member": "e⁻ + CoCl(NH2) → CoCl⁻ + NH2", "note": "In r²SCAN-D4 and B2GP-PLYP-D3(BJ), CoCl(NH2) slid away from the electronic state that it started in.", "ωB97M-V": 1.92, "PBE0-D3(BJ)": 1.92, "r²SCAN-D4": 1.84, "B2GP-PLYP-D3(BJ)": 2.05, "CCSD(T)": 2.03}, {"member": "e⁻ + CoCl2(NH2) → CoCl2⁻ + NH2", "note": "In B2GP-PLYP-D3(BJ), CoCl2(NH2) slid away from the electronic state that it started in. In the reference determinant of B2GP-PLYP-D3(BJ), CoCl2⁻ is a mixture of spins (⟨S²⟩ is 2.17, against 2.00 for a pure triplet), which makes B2GP-PLYP-D3(BJ) less sure.", "ωB97M-V": -1.29, "PBE0-D3(BJ)": -0.93, "r²SCAN-D4": -0.59, "B2GP-PLYP-D3(BJ)": -1.69, "CCSD(T)": -1.05}], "agreement": {"margin": 0.05, "all methods": {"on_each_member's_sign": {"agree": 3, "disagree": 0}, "on_each_pair's_order": {"agree": 2, "disagree": 1}}, "PBE0-D3(BJ) against ωB97M-V": {"on_each_member's_sign": {"agree": 3, "disagree": 0}, "on_each_pair's_order": {"agree": 2, "disagree": 1}, "mean_difference": 0.07, "mean_absolute_difference_as_percent_of_the_mean_size": 9.8, "mean_absolute_difference_in_changes_between_members_as_percent_of_their_mean_size": 15.5}, "r²SCAN-D4 against ωB97M-V": {"on_each_member's_sign": {"agree": 3, "disagree": 0}, "on_each_pair's_order": {"agree": 2, "disagree": 0, "too_close_to_tell": 1}, "mean_difference": 0.167, "mean_absolute_difference_as_percent_of_the_mean_size": 17.3, "mean_absolute_difference_in_changes_between_members_as_percent_of_their_mean_size": 25.0}, "B2GP-PLYP-D3(BJ) against ωB97M-V": {"on_each_member's_sign": {"agree": 3, "disagree": 0}, "on_each_pair's_order": {"agree": 2, "disagree": 1}, "mean_difference": -0.273, "mean_absolute_difference_as_percent_of_the_mean_size": 20.8, "mean_absolute_difference_in_changes_between_members_as_percent_of_their_mean_size": 20.7}, "CCSD(T) against ωB97M-V": {"on_each_member's_sign": {"agree": 3, "disagree": 0}, "on_each_pair's_order": {"agree": 2, "disagree": 1}, "mean_difference": 0.0833, "mean_absolute_difference_as_percent_of_the_mean_size": 8.7, "mean_absolute_difference_in_changes_between_members_as_percent_of_their_mean_size": 10.4}}}]}